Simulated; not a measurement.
{"title": "Co-reactant's ligand exchange, on α-cristobalite SiO₂(101) with 4.9 single silanols per nm²: first Zr(NMe₂)₄ binds at O–H and loses NMe₂ as HNMe₂; then H₂O replaces the grafted group's NMe₂ with OH, releasing HNMe₂; and in this step H₂O replaces the grafted group's NMe₂ with OH, releasing HNMe₂", "sort": "co-reactant's ligand exchange", "process": "Steps of this sort occur in a co-reactant's half-cycle of atomic layer deposition. These molecules and this surface are one of many combinations that were calculated for comparison, and need not be a working process.", "equation": "O–Zr(NMe₂)₂(OH)* + H₂O → O–Zr(NMe₂)(OH)₂* + HNMe₂", "notation": "A star marks what is bound to the surface. The atoms before a grafted atom count the surface's hydrogens that its ligands have taken, and it may be bonded to more. NMe₂ is dimethylamido.", "surface": "α-cristobalite SiO₂(101) with 4.9 single silanols per nm², carrying the product of O–H* + Zr(NMe₂)₄ → O–Zr(NMe₂)₃* + HNMe₂, and then of O–Zr(NMe₂)₃* + H₂O → O–Zr(NMe₂)₂(OH)* + HNMe₂. Its Zr atom is bonded to one O and one OH of the face's own", "molecules": ["Zr(NMe₂)₄, tetrakis(dimethylamido)zirconium (TDMAZ)", "H₂O, water", "HNMe₂, dimethylamine"], "series": [{"series": "on α-cristobalite SiO₂(101) with 4.9 single silanols per nm²: first M(NMe₂)₄ binds at O–H and loses NMe₂ as HNMe₂; then H₂O replaces the grafted group's NMe₂ with OH, releasing HNMe₂; and in this step H₂O replaces the grafted group's NMe₂ with OH, releasing HNMe₂", "what_changes": "the central atom M", "here": "Zr"}, {"series": "on α-cristobalite SiO₂(101) with 4.9 single silanols per nm²: first ZrL₄ binds at O–H and loses L as HL; then H₂O replaces the grafted group's L with OH, releasing HL; and in this step H₂O replaces the grafted group's L with OH, releasing HL", "what_changes": "the ligand L", "here": "NMe₂"}, {"series": "on α-cristobalite SiO₂(101) with 4.9 single silanols per nm²: first a precursor of Zr binds at O–H and loses NMe₂ as HNMe₂; then H₂O replaces the grafted group's NMe₂ with OH, releasing HNMe₂; and in this step H₂O replaces the grafted group's NMe₂ with OH, releasing HNMe₂", "what_changes": "the rest of the precursor", "here": "Zr(NMe₂)₄"}, {"series": "on α-cristobalite SiO₂(101) with 4.9 single silanols per nm²: H₂O replaces one NMe₂ of grafted Zr(NMe₂)₄ after another", "what_changes": "the number of ligands already replaced", "here": 1}], "method": {"slab": "The slab was cut from the bulk crystal, with two sheets of tetrahedra. Its lowest layers are held at the bulk's places, and their cut bonds are capped with H. Its top was annealed with the learned potential PET-MAD-S 1.6, and r²SCAN+rVV10 then chose among several forms. The cell has r²SCAN+rVV10's own lattice constants. For this record DFT relaxed all but the 40 held atoms of the slab's 132 (ZrSi₃₂C₄H₂₈N₂O₆₅), in a periodic cell of 12.86 by 12.86 Å at 99° (1.63 nm²) that is 25 Å high. Any DFT that went into making the slab beforehand, as for its lattice constants, was done in our DFT code, another plane-wave PAW code.", "dft": "Plane-wave PAW DFT in VASP 6.6.1, with a cutoff of 500 eV, the Γ point alone, Gaussian smearing of 0.01 eV and a dipole correction. Each gas is one molecule in a box, at the same cutoff. The PAW datasets are VASP's C_GW_new, H_GW, N_GW_new, O_GW_new, Si and Zr_sv_GW, whose projectors are applied in real space on slabs. Structures were converged on r²SCAN+rVV10's own forces, to 0.03 eV/Å unless a doubt says otherwise, by our optimiser, in which a learned potential only chooses the next point. Each energy is then a single point from a fresh start, with its total moment held at a whole number. Where a closed shell on a slab had orbitals that polarise easily, or a narrow gap, a start with opposed moments was tried too, and a triplet if that won, if the gap was narrow or, in r²SCAN+rVV10, if one atom had filled and empty levels close together. A molecule with a small gap was tried at other total moments. Other methods began from r²SCAN+rVV10's moments, and on a slab kept an open shell's total. The lowest state is given, and that search can miss a lower one. The values in HSE06-D3(BJ), rev-vdW-DF2 and RPBE are such single points on r²SCAN+rVV10's structures, and not those methods' own minima or saddles. RPBE has no dispersion term, so can put a state that dispersion binds, as it does a large adsorbed molecule, far too high. Short launches in RPBE start each run, seed its spins, and print the charges of r²SCAN+rVV10's orbitals, which they then hold still. Their energies and forces, of which VASP can warn, aren't used.", "search": "Paths were searched with the potential PET-MAD (PET-MAD-S 1.6, learned from r²SCAN without spin), with D3(BJ) added. From 5 choices of reacting atoms it relaxed 207 poses with the bonds half made, tried to climb from 32 of them to saddles, and drove the bonds from 20 other starts, and found 36 paths, repeats included. The choices were of these sorts: at the grafted Zr, with the molecule's hydrogen going straight to the NMe₂; at the grafted Zr, with the molecule's proton passed on by an OH bonded to one Si and one Zr; at the grafted Zr, with the molecule's proton passed on by an OH bonded to one Si. A second learned potential made 168 further searches for saddles and relaxed 200 poses of the adsorbed gas. 6 of the lowest paths were then tried in DFT. The record gives one that runs downhill from the gas if there is one, and otherwise the lowest, preferring those without side reactions. Each saddle has a negative curvature in DFT, and was followed down on both sides. A lower path, or another reaction altogether, may exist. Any barrier between the gas and the path's start wasn't searched for in DFT.", "zero_point_terms": "They are harmonic, from the vibrations of 19 atoms at and around the reacting bonds, with all the others held. Each is for r²SCAN+rVV10's own states, and needn't suit a method whose value is between others. DFT's are from central differences of 0.03 Å, which soften the turning of an X–H, so that a free H₂'s or HF's reads up to about 200i cm⁻¹. "}, "known_errors": ["This sort of step missed our check against measurements. Against 4 measured apparent activation energies, of silanes with silica's OH and of water with Al–CH₃, with zero-point terms added, r²SCAN+rVV10 was off by 0.27 eV on average (31% of their mean size), and too low in 2. On the same structures the error was 0.26 eV (30%) in HSE06-D3(BJ), 0.28 eV (33%) in rev-vdW-DF2, 0.48 eV (56%) in RPBE. Of 5 differences over 0.3 eV between those cases, r²SCAN+rVV10 had the right sign in 3, and was off by 0.45 eV (55%) on average. One reference was measured in supercritical CO₂, and one is our slope through two measured rates. No barrier of a metal precursor, or on a nitride, was checked. As a rough test of energies, one molecule's ligand exchanges in r²SCAN+rVV10 released this share of a whole cycle's measured heat, which includes the film's condensation: 72% for Al₂O₃. These checks, and any counts of repeated searches, are from calculations in our DFT code, another code. On our DFT code's structures for 81 cases, VASP's barriers and energies differed from that code's by a mean 0.016 eV in r²SCAN+rVV10 (1.4% of their mean size), by 0.009 eV or less in HSE06-D3(BJ) and RPBE (under 1%), and by 0.031 eV in rev-vdW-DF2 (3%). In the 38 quickest of 64 cases that were repeated whole, r²SCAN+rVV10's values differed by a median 0.013 eV (1%). But three of those searches ended with another path or site, and had values up to fourfold, or 1.5 eV, apart.", "In 97 random steps of this kind, searched with one potential, a second search with twice the tries found a path more than 0.1 eV lower, or one with no barrier, in 16, where barriers averaged 0.9 eV. Three slower ones hadn't ended, and neither search can find a mechanism that wasn't among its routes.", "In our DFT code, a finer k-mesh moved barriers and reaction energies by under 0.01 eV on average (under 1%), and by 0.17 eV at most.", "Energies are electronic ones, extrapolated to no smearing, with no zero-point, thermal or entropy terms and no spin–orbit coupling. They hold for this slab and coverage, and the slab's size wasn't varied for this case."], "doubts": ["Some of these results are doubtful; see the notes after them."], "reacting_bonds": {"site_and_mechanism": "at the grafted Zr, with the molecule's hydrogen going straight to the NMe₂", "bonds_to_form": ["H134–N122", "Zr111–O133"], "bonds_to_break": ["O133–H134"], "bonds_free_to_break_or_stay": ["Zr111–N122"]}, "outcome": "One saddle was found on the path. The path's largest rise is from the path's end to the products apart.", "values": [{"quantity": "barrier", "definition": "The energy of the saddle less that of the adsorbed complex. The path itself starts 0.14 eV above the latter, and no barrier between those two was calculated.", "eV": {"r²SCAN+rVV10": 0.4, "HSE06-D3(BJ)": 0.41, "rev-vdW-DF2": 0.42, "RPBE": 0.4}, "agreement": "The slab's 3 methods with dispersion span 0.02 eV, or 5% of r²SCAN+rVV10's value.", "zero_point_term_to_add_eV": {"r²SCAN+rVV10": -0.1}}, {"quantity": "saddle's energy from the gas", "definition": "The energy of the saddle less that of the reactants apart. It's negative where the saddle lies below the gas's level.", "eV": {"r²SCAN+rVV10": -0.45, "HSE06-D3(BJ)": -0.29, "rev-vdW-DF2": -0.36, "RPBE": 0.15}, "agreement": "The slab's 3 methods with dispersion agree on the sign, and span 0.16 eV, or 36% of r²SCAN+rVV10's value. RPBE, without dispersion, has the opposite sign to r²SCAN+rVV10.", "zero_point_term_to_add_eV": {"r²SCAN+rVV10": 0.0}}, {"quantity": "reverse barrier", "definition": "The energy of the saddle less that of the path's end.", "eV": {"r²SCAN+rVV10": 0.89, "HSE06-D3(BJ)": 0.93, "rev-vdW-DF2": 0.87, "RPBE": 0.97}, "agreement": "The slab's 3 methods with dispersion span 0.06 eV, or 7% of r²SCAN+rVV10's value.", "zero_point_term_to_add_eV": {"r²SCAN+rVV10": -0.13}}, {"quantity": "largest rise", "definition": "Each method's own largest rise from one state to a later one, between the reactants and the products, among the states that it calculated. In r²SCAN+rVV10 it's from the path's end to the products apart.", "eV": {"r²SCAN+rVV10": 0.96, "HSE06-D3(BJ)": 0.85, "rev-vdW-DF2": 0.87, "RPBE": 0.4}, "agreement": "The slab's 3 methods with dispersion span 0.11 eV, or 11% of r²SCAN+rVV10's value.", "zero_point_term_to_add_eV": {"r²SCAN+rVV10": -0.08}}, {"quantity": "adsorption energy", "definition": "The energy of the adsorbed complex less that of the reactants apart. It's negative where the gas binds, before it reacts. Only places near the reacting sites were searched.", "eV": {"r²SCAN+rVV10": -0.85, "HSE06-D3(BJ)": -0.7, "rev-vdW-DF2": -0.78, "RPBE": -0.25}, "agreement": "The slab's 3 methods with dispersion agree on the sign, and span 0.15 eV, or 18% of r²SCAN+rVV10's value. RPBE, without dispersion, has the same sign as r²SCAN+rVV10.", "zero_point_term_to_add_eV": {"r²SCAN+rVV10": 0.1}}, {"quantity": "reaction energy", "definition": "The energy of the products apart less that of the reactants apart. It's negative where the step releases energy. The surface after was relaxed from this path's end, and may not be in its lowest form.", "eV": {"r²SCAN+rVV10": -0.37, "HSE06-D3(BJ)": -0.37, "rev-vdW-DF2": -0.36, "RPBE": -0.77}, "agreement": "The slab's 3 methods with dispersion agree on the sign, and span 0.01 eV, or 3% of r²SCAN+rVV10's value. RPBE, without dispersion, has the same sign as r²SCAN+rVV10.", "zero_point_term_to_add_eV": {"r²SCAN+rVV10": 0.05}}, {"quantity": "reaction energy to the lowest product found", "definition": "The same equation's energy, to the lowest product of a separate search over sites and conformers, which a learned potential proposed and DFT relaxed. No path to that product was calculated. This case's series take this value. Its route or site, before it relaxed: at the grafted Zr, with the molecule's hydrogen going straight to the NMe₂. In it Zr111 is bonded to O98, O133, N113, O130 and O103; O133 is bonded to H135 and Zr111.", "eV": {"r²SCAN+rVV10": -0.67, "HSE06-D3(BJ)": -0.65, "rev-vdW-DF2": -0.63, "RPBE": -1.02}, "agreement": "The slab's 3 methods with dispersion agree on the sign, and span 0.04 eV, or 6% of r²SCAN+rVV10's value. RPBE, without dispersion, has the same sign as r²SCAN+rVV10."}, {"quantity": "reaction energy before anything leaves", "definition": "The energy of the path's end less that of the reactants apart.", "eV": {"r²SCAN+rVV10": -1.33, "HSE06-D3(BJ)": -1.22, "rev-vdW-DF2": -1.23, "RPBE": -0.82}, "agreement": "The slab's 3 methods with dispersion agree on the sign, and span 0.11 eV, or 8% of r²SCAN+rVV10's value. RPBE, without dispersion, has the same sign as r²SCAN+rVV10.", "zero_point_term_to_add_eV": {"r²SCAN+rVV10": 0.13}}, {"quantity": "desorption energy of what leaves", "definition": "The energy of the products apart less that of the path's end. It includes the surface's relaxation afterwards, and no barrier to it was searched for.", "eV": {"r²SCAN+rVV10": 0.96, "HSE06-D3(BJ)": 0.85, "rev-vdW-DF2": 0.87, "RPBE": 0.05}, "agreement": "The slab's 3 methods with dispersion agree on the sign, and span 0.11 eV, or 11% of r²SCAN+rVV10's value. RPBE, without dispersion, has the same sign as r²SCAN+rVV10.", "zero_point_term_to_add_eV": {"r²SCAN+rVV10": -0.08}}], "rate_constants": {"about": "log₁₀ of rates in s⁻¹ over one saddle at one site, by harmonic transition-state theory. Each takes its method's energies, and r²SCAN+rVV10's quantum vibrations of the atoms that the zero-point terms cover, with those under 50 cm⁻¹ raised to that. The spread is that of the methods with dispersion. It isn't the whole error, since tunnelling, other paths, anharmonic motion and the other atoms' entropy are left out. None is given where a barrier is too low for the theory, or from a molecule that the method binds by under 3kT. They haven't been checked against measurements, and aren't rates of growth or etching.", "tables": [{"of": "From the gas over the saddle. It's for a free site and an ideal gas at 1 Torr, and holds while adsorbed molecules mostly desorb again. None is given where they would mostly fill the site.", "rates": [{"celsius": 300, "log10_per_second": {"r²SCAN+rVV10": null, "HSE06-D3(BJ)": 4.8, "rev-vdW-DF2": null, "RPBE": 0.9}}, {"celsius": 400, "log10_per_second": {"r²SCAN+rVV10": null, "HSE06-D3(BJ)": 4.4, "rev-vdW-DF2": 5.0, "RPBE": 1.2}}]}, {"of": "From the adsorbed complex over the saddle. The molecule can desorb instead, so this doesn't rank gases by how readily they react. Another stretch of the step rises by more than this barrier, so the whole step can be slower.", "rates": [{"celsius": 100, "log10_per_second": {"r²SCAN+rVV10": 8.7, "HSE06-D3(BJ)": 8.6, "rev-vdW-DF2": 8.5, "RPBE": 8.7}, "spread_in_decades": 0.2}, {"celsius": 200, "log10_per_second": {"r²SCAN+rVV10": 9.6, "HSE06-D3(BJ)": 9.5, "rev-vdW-DF2": 9.4, "RPBE": 9.6}, "spread_in_decades": 0.2}, {"celsius": 300, "log10_per_second": {"r²SCAN+rVV10": 10.2, "HSE06-D3(BJ)": 10.1, "rev-vdW-DF2": 10.0, "RPBE": 10.2}, "spread_in_decades": 0.2}, {"celsius": 400, "log10_per_second": {"r²SCAN+rVV10": 10.6, "HSE06-D3(BJ)": 10.5, "rev-vdW-DF2": 10.5, "RPBE": null}, "spread_in_decades": 0.1}]}, {"of": "Backwards from the path's end over the saddle. The molecule can desorb instead, so this doesn't rank gases by how readily they react.", "rates": [{"celsius": 100, "log10_per_second": {"r²SCAN+rVV10": 2.2, "HSE06-D3(BJ)": 1.6, "rev-vdW-DF2": 2.4, "RPBE": null}, "spread_in_decades": 0.8}, {"celsius": 200, "log10_per_second": {"r²SCAN+rVV10": 4.4, "HSE06-D3(BJ)": 3.9, "rev-vdW-DF2": 4.6, "RPBE": null}, "spread_in_decades": 0.7}, {"celsius": 300, "log10_per_second": {"r²SCAN+rVV10": 5.8, "HSE06-D3(BJ)": 5.5, "rev-vdW-DF2": 6.0, "RPBE": null}, "spread_in_decades": 0.5}, {"celsius": 400, "log10_per_second": {"r²SCAN+rVV10": 6.8, "HSE06-D3(BJ)": 6.5, "rev-vdW-DF2": 7.0, "RPBE": null}, "spread_in_decades": 0.5}]}]}, "notes": ["HSE06-D3(BJ)'s exact exchange is on VASP's coarser grid (PRECFOCK = Fast). "], "states": {"about": "All of these are r²SCAN+rVV10's, unless a key names another method. An atom's number is its place in the cell, and a bonded neighbour is any atom within about 1.3 times the sum of the covalent radii, which at a saddle can be a mere contact. Energies count from the surface before the step, with any arriving gas far away. An imaginary wavenumber is from DFT's curvature along a direction that the optimiser's model gave, so its size is roughly a lower limit. Stiff vibrations are the harmonic ones above 1300 cm⁻¹, of the atoms around the reacting bonds alone. A slab's gap and edges are those of the whole thin slab at its k-points, surface states and underside included, so they aren't the material's own. Where a molecule has no bound empty level, its LUMO is a state of its box. The dipole is the whole cell's, and is positive where its positive end is on top. Bader's charges are from VASP's smooth valence density, in basins that critic2 found, and in tests lay up to 0.23 e from those of our DFT code (about 6% of Si's, and 10% of H's). ", "in_order": [{"state": "the surface before the step", "is": "a minimum", "lengths_Å": {"Zr111–N122": 2.13}, "bonded_neighbours_Å": {"Zr111": "O98 1.96, O130 2.07, O103 2.44, N113 2.02, N122 2.13", "N122": "C123 1.46, C121 1.47, Zr111 2.13"}, "bader_charges_e": {"Zr111": 2.51, "N122": -1.3}, "gap_eV": {"r²SCAN+rVV10": 3.95, "HSE06-D3(BJ)": 4.97}, "band_edges_from_the_vacuum_eV": {"r²SCAN+rVV10": {"highest_filled": -5.35, "lowest_empty": -1.4}, "HSE06-D3(BJ)": {"highest_filled": -5.99, "lowest_empty": -1.02}}, "dipole_e_Å": 0.52}, {"state": "the arriving gas", "is": "a molecule of H₂O", "lengths_Å": {"O133–H134": 0.96}, "stiff_vibrations_per_cm": [1629, 3778, 3882], "bonded_neighbours_Å": {"O133": "H134 0.96, H135 0.96", "H134": "O133 0.96"}, "bader_charges_e": {"O133": -1.25, "H134": 0.62}, "homo_lumo_gap_eV": {"r²SCAN+rVV10": 7.19, "HSE06-D3(BJ)": 7.95}}, {"state": "the adsorbed complex", "is": "a minimum off the path, the lowest that was found with the gas whole, which may lie at another site", "energy_eV": -0.85, "lengths_Å": {"O133–H134": 0.98, "O133–Zr111": 2.35, "H135–Zr111": 2.64}, "bonded_neighbours_Å": {"Zr111": "O98 2.02, O130 2.06, O133 2.35, O103 2.51, N113 2.03, N122 2.18", "O133": "H135 0.97, H134 0.98, Zr111 2.35", "H134": "O133 0.98", "H135": "O133 0.97"}, "bader_charges_e": {"Zr111": 2.56, "O133": -1.31, "H134": 0.68, "H135": 0.65, "sum over the atoms from the gas": 0.02}, "gap_eV": {"r²SCAN+rVV10": 4.08, "HSE06-D3(BJ)": 4.82}, "dipole_e_Å": 0.38}, {"state": "the path's start", "is": "a minimum", "energy_eV": -0.71, "lengths_Å": {"H134–N122": 2.87, "Zr111–O133": 2.38, "O133–H134": 0.96, "Zr111–N122": 2.18}}, {"state": "the saddle", "is": "a saddle", "energy_eV": -0.45, "lengths_Å": {"H134–N122": 1.41, "Zr111–O133": 2.28, "O133–H134": 1.13, "Zr111–N122": 2.33}, "angles_deg": {"O133–H134–N122": 156, "Zr111–N122–H134": 67, "H134–O133–Zr111": 72, "N122–Zr111–O133": 65}, "imaginary_wavenumber_per_cm": 636, "bonded_neighbours_Å": {"Zr111": "O98 1.98, O130 2.05, O133 2.28, O103 2.49, N113 2.02, N122 2.33, H134 2.21", "N122": "C123 1.47, C121 1.47, Zr111 2.33", "O133": "H135 0.96, H134 1.13, Zr111 2.28", "H134": "O133 1.13, Zr111 2.21"}, "bader_charges_e": {"Zr111": 2.58, "N122": -1.3, "O133": -1.31, "H134": 0.57}, "gap_eV": {"r²SCAN+rVV10": 4.02, "HSE06-D3(BJ)": 5.04}, "dipole_e_Å": 0.45}, {"state": "the path's end", "is": "a minimum", "energy_eV": -1.33, "lengths_Å": {"H134–N122": 1.02, "Zr111–O133": 2.05, "O133–H134": 2.13, "Zr111–N122": 2.51}, "bonded_neighbours_Å": {"Zr111": "N113 2.04, N122 2.51, O130 2.04, O133 2.05, O98 2.07, O103 2.46", "N122": "H134 1.02, C121 1.48, C123 1.48, Zr111 2.51", "O133": "H135 0.96, Zr111 2.05", "H134": "N122 1.02"}, "bader_charges_e": {"Zr111": 2.59, "N122": -1.21, "O133": -1.31, "H134": 0.45}, "gap_eV": {"r²SCAN+rVV10": 4.25, "HSE06-D3(BJ)": 5.03}, "dipole_e_Å": 0.52}, {"state": "the surface after the step", "is": "a minimum", "lengths_Å": {"Zr111–O133": 2.0}, "stiff_vibrations_per_cm": [3591, 3810, 3866], "bonded_neighbours_Å": {"Zr111": "O98 2.00, O133 2.00, O130 2.01, O103 2.56, N113 2.02", "O133": "H135 0.96, Zr111 2.00"}, "bader_charges_e": {"Zr111": 2.56, "O133": -1.32}, "gap_eV": {"r²SCAN+rVV10": 4.06, "HSE06-D3(BJ)": 5.08}, "band_edges_from_the_vacuum_eV": {"r²SCAN+rVV10": {"highest_filled": -5.6, "lowest_empty": -1.55}, "HSE06-D3(BJ)": {"highest_filled": -6.24, "lowest_empty": -1.16}}, "dipole_e_Å": 0.53}, {"state": "the leaving gas", "is": "a molecule of C₂H₇N", "lengths_Å": {"H134–N122": 1.01}, "bonded_neighbours_Å": {"N122": "H134 1.01, C121 1.45, C123 1.45", "H134": "N122 1.01"}, "bader_charges_e": {"N122": -1.14, "H134": 0.39}, "homo_lumo_gap_eV": {"r²SCAN+rVV10": 5.13, "HSE06-D3(BJ)": 5.61}}]}, "structures": {"about": "Positions in Å of the reacting groups and the atoms that hold them, with the vacuum along +z. The slab is periodic in its plane, so two bonded atoms may be printed a cell apart. The minima and saddles are r²SCAN+rVV10's.", "the path's start": "O98 1.53 11.30 13.75; O103 4.73 11.57 14.17; Zr111 2.58 11.40 15.42; N113 1.10 10.93 16.71; C121 2.08 14.02 17.03; N122 2.70 13.54 15.79; C123 3.87 14.37 15.52; H124 1.15 13.49 17.23; H125 2.75 13.88 17.90; H126 1.86 15.09 16.96; H127 4.33 14.13 14.56; H128 3.60 15.43 15.49; H129 4.64 14.27 16.31; O130 3.57 9.52 15.48; O133 4.28 11.49 17.08; H134 4.93 12.20 17.00; H135 4.74 10.65 16.90", "the saddle": "O98 1.55 11.32 13.76; O103 4.72 11.53 14.17; Zr111 2.59 11.29 15.44; N113 1.04 10.98 16.70; C121 2.06 14.19 17.00; N122 2.88 13.54 15.96; C123 3.91 14.50 15.52; H124 1.25 13.52 17.31; H125 2.66 14.43 17.89; H126 1.62 15.12 16.64; H127 4.60 14.04 14.82; H128 3.47 15.38 15.03; H129 4.50 14.87 16.37; O130 3.41 9.41 15.36; O133 4.08 11.70 17.12; H134 3.70 12.70 16.73; H135 5.03 11.61 17.00", "the path's end": "O98 1.65 11.38 13.82; O103 4.66 11.63 14.16; Zr111 2.74 10.91 15.51; N113 1.12 10.70 16.73; C121 1.95 13.83 17.13; N122 3.09 13.21 16.44; C123 3.91 14.23 15.76; H124 1.42 13.08 17.71; H125 2.28 14.64 17.80; H126 1.27 14.26 16.39; H127 4.86 13.80 15.44; H128 3.38 14.60 14.88; H129 4.11 15.08 16.42; O130 3.08 8.94 15.09; O133 4.41 10.84 16.70; H134 3.69 12.79 17.16; H135 4.83 10.01 16.92"}, "notes_on_the_results": {"doubts": ["Another proposed path, which might be lower, came to nothing in DFT. Its hardest step came after the ligand was freed.", "One of the potential's lowest adsorbed complexes reacted as DFT relaxed it, by this step or another, so there may be a way with no barrier, or a deeper well before the saddle."]}, "run_times": ["search for the lowest product with the learned potential PET-MAD and D3(BJ), 3 runs (135 to 149 atoms): 512 to 1,055 s each on 16 vCPUs (AMD EPYC).", "first guesses at the step's saddles with the learned potential PET-MAD and D3(BJ), 3 runs (135 to 149 atoms): 377 to 919 s each on 16 vCPUs (AMD EPYC, Intel Xeon).", "relaxations with a learned potential, and not DFT, 4 runs (125 to 139 atoms): 28 to 80 s each on one shared H100.", "checks of the proposed structures with the learned potential PET-MAD and D3(BJ), 4 runs (135 to 149 atoms): 92 to 741 s each on 8 vCPUs (AMD EPYC, Intel Xeon).", "r²SCAN+rVV10 relaxation in VASP, with the learned potential PET-MAD choosing the steps (112 atoms): 765 s on 16 vCPUs (AMD EPYC).", "r²SCAN+rVV10 single point in VASP, after a rough start in RPBE, 24 runs (112 to 139 atoms): 283 to 2,022 s each on 32 vCPUs (AMD EPYC, Intel Xeon).", "r²SCAN+rVV10 relaxation of a molecule in VASP, with the learned potential PET-MAD choosing the steps, 6 runs (3 to 37 atoms): 92 to 2,832 s each on 8 vCPUs (AMD EPYC, Intel Xeon).", "r²SCAN+rVV10 single point of a molecule in VASP, after a rough start in RPBE, 4 runs (3 to 37 atoms): 86 to 301 s each on 8 vCPUs (AMD EPYC, Intel Xeon).", "r²SCAN+rVV10 relaxation in VASP, with the learned potential PET-MAD choosing the steps, 20 runs (125 to 139 atoms): 278 to 1,753 s each on 32 vCPUs (AMD EPYC, Intel Xeon).", "search for the step's paths with the learned potential PET-MAD and D3(BJ) (135 atoms): 4,867 s on 16 vCPUs (AMD EPYC).", "searches for saddles and their ends with a learned potential, and not DFT, 3 runs (135 atoms): 29 to 145 s each on one shared H100.", "turning groups about their bonds, with no energies: 3 s on 4 vCPUs (AMD EPYC).", "r²SCAN+rVV10 search for saddles and their ends in VASP, with the learned potential PET-MAD choosing the steps (135 atoms): 35,022 s on 32 vCPUs (AMD EPYC).", "rev-vdW-DF2 single point in VASP, after a rough start in RPBE, 6 runs (125 to 135 atoms): 478 to 1,222 s each on 16 vCPUs (AMD EPYC, Intel Xeon).", "RPBE single point in VASP, after a rough start in RPBE, 6 runs (125 to 135 atoms): 322 to 668 s each on 16 vCPUs (AMD EPYC, Intel Xeon).", "HSE06-D3(BJ) single point in VASP, after a rough start in RPBE, 6 runs (125 to 135 atoms): 1,616 to 3,210 s each on 32 vCPUs (AMD EPYC, Intel Xeon).", "rev-vdW-DF2 single point of a molecule in VASP, after a rough start in RPBE, 2 runs (3 to 10 atoms): 31 to 48 s each on 8 vCPUs (AMD EPYC, Intel Xeon).", "RPBE single point of a molecule in VASP, after a rough start in RPBE, 2 runs (3 to 10 atoms): 17 to 24 s each on 8 vCPUs (AMD EPYC).", "HSE06-D3(BJ) single point of a molecule in VASP, after a rough start in RPBE, 2 runs (3 to 10 atoms): 25 to 38 s each on 8 vCPUs (AMD EPYC, Intel Xeon).", "r²SCAN+rVV10 force constants by finite differences in VASP, 5 runs (125 to 135 atoms): 8,446 to 12,806 s each on 32 vCPUs (AMD EPYC, Intel Xeon).", "r²SCAN+rVV10 force constants by finite differences in VASP, 2 runs (3 to 10 atoms): 363 to 1,688 s each on 8 vCPUs (AMD EPYC)."]}